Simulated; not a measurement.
{"property": "formation energy and charge levels of a defect in a 2D semiconductor or insulator", "host": "monolayer GaSe (GaSe type)", "formula": "GaSe", "defect": "an adatom of Na", "symbol": "Na_ad", "series": ["Adatoms on monolayer GaSe, with what is put in changing", "Monolayers with Na as an adatom, with the host changing"], "method": "Plane-wave PAW DFT in our DFT code, on a free-standing monolayer that repeats only in its plane, with no symmetry and no vibrations. r²SCAN+rVV10 made 89 rough relaxations in a cell of 48 sites at one k-point, from different sites, remade bonds, random moves and net spins, and from the lowest neutral shapes among 120 relaxations in a learned potential. The search had no starts from the learned potential PET-MAD. In 3,051 other cases its starts gave a neutral form over 0.1 eV (4% of a typical gap) below the other first starts' in 1.0%, and such a form of another defect in 2.4%. That test covered only neutral states. r²SCAN+rVV10 relaxed the lowest few at each charge in the main cell of 144 sites at Γ, and HSE06, which has no dispersion here, relaxed the lowest few of those, and each charge's shape at the next. r²SCAN+rVV10 also tried HSE06's lowest. rev-vdW-DF2 relaxed only r²SCAN+rVV10's lowest, or failing that HSE06's. Each of these three functionals has its own lattice, which is held. Forces were brought under 0.025 eV/Å. The charges from −2 to +2 were tried. The screened hybrid is a single point on HSE06's structure. It is r²SCAN with a share of exact exchange that follows the sheet's calculated screening, from 13% at short range to 100% at long range. Spin–orbit coupling is only in the values that name it, which are single points with any moment along the normal. Each listed charge's lowest state in the main cell was tested by our DFT code's search for lower electronic states. A charged cell is corrected to a lone defect by our own form of the dielectric-slab correction (after Komsa and others, Phys. Rev. X 4, 031044), with r²SCAN+rVV10's static polarisabilities and the far atoms' potentials.", "lab_check_and_known_error": "This kind missed its lab check for levels, sites and ionisation energies, and passed it for the type of doping. The levels were measured by tunnelling in Mo and W dichalcogenides on substrates, while these sheets are free, and are themselves uncertain by 0.1 to 0.35 eV. With spin–orbit shifts added, HSE06's one-electron levels missed 21 measured depths by 0.30 eV on average (14% of the gap, against a mark of 10%), mostly by being shallower, and ordered 87% of clearly different pairs rightly. Its charge transition levels missed 12 by 0.29 eV (15%), the screened hybrid's by 0.27 (14%), and both ordered only 55% rightly. HSE06 had the measured type of doping in 24 of 26 cases, and the site, shape or spin in 10 of 14, some of them measured on thicker crystals, and two hosts' ionisation energies missed by 3% on average. Before doubtful measurements were set aside those were 25 of 29, 10 of 15 and, for three hosts, 6%. No formation energy was checked against a measurement. In r²SCAN+rVV10, and mostly in Mo and W dichalcogenides, a cell about twice as large moved formation energies and levels by 0.02 eV on average (under 1% of the mean energy or gap), though a shallow carrier's can move by 0.2. In that functional VASP repeated 49 formation energies to 0.02 eV on average (0.7% of their mean size), and 99 levels to under 0.01 eV (0.3% of the gap). In 59 cases from across this kind, a search with three times the starts found an HSE06 state that was over 0.1 eV lower (4% of a typical gap) at 10 of 195 charges, by up to 0.85 eV, though at none in a Mo or W dichalcogenide.", "definitions": "A defect counts as named while its guests stay near their sites and no other atom leaves its own by most of a bond. Other defects of the same atoms, such as swaps, weren't searched in full. Charge transition levels are thermodynamic, between the lowest shapes and spins found at each charge, and include the weakly screened energy of charging a sheet in vacuum. Of the band gaps, only the screened hybrid's and G₀W₀'s have that energy too, so a level just beyond another method's edge (a negative depth) can be inside a free sheet's gap. The screened hybrid's depths can be a few tenths of an eV too large, as its gap is mostly wider than G₀W₀'s and lacks spin–orbit coupling. A substrate or a dielectric would narrow the gap, and make donors and acceptors shallower. A carrier spreads over the cell if its mean weight on the outer half of the atoms is over 60% of that on all. A charge that is only such a carrier isn't counted, and a method that doesn't hold a charge has no value for its levels. A defect that is positive at mid-gap acts as a donor, and one that is negative as an acceptor, while a neutral one may still be a deep trap. There two charges are given where a level lies within 0.1 eV, and a neutral defect's spread carrier counts as given up. The screening length is 2π times the in-plane polarisability. One-electron levels are Kohn–Sham eigenvalues above that method's valence band, aligned by the far atoms with no charge correction. They're among the ten bands on either side of the last filled one, less those that spread over the cell. Without spin or spin–orbit coupling each holds two electrons. HSE06's solid reservoirs have r²SCAN+rVV10's cells, which are scaled to its own minimum unless they hold layers, chains or molecules. In a limit that is rich in one of the host's elements, the monolayer sets the other's, and no further compound is considered. A method in which the monolayer is unstable against its elements has no such limits. Heights count from the bent sheet, and nearest atoms are in Å from the defect's middle, with z along the normal. Moments are Hirshfeld's. A small v is a vacancy.", "notes": ["Na_ad(0) is counted, in r²SCAN+rVV10 and the runs that start from it, with another shape. There: One Na lies 1.86 Å beyond the sheet's outer plane of atoms, in a hollow, with 3 Se at 2.84 and 2.94 (×2) Å. Of the host's atoms, these have drawn apart: Ga–Se from 2.46 to 3.12 Å.", "Na_ad(0) ended with another shape in rev-vdW-DF2 than it started with.", "At the charge +2, r²SCAN+rVV10 didn't hold a further hole at the defect.", "At the charge -2, r²SCAN+rVV10 didn't hold a further electron at the defect."], "host_values": {"lattice_constants_Å": {"HSE06": [3.776], "r²SCAN+rVV10": [3.751], "rev-vdW-DF2": [3.793]}, "bonds_in_HSE06_Å": {"Ga–Ga": [2.46], "Ga–Se": [2.47]}, "band_gap_eV": {"HSE06": 2.85, "screened hybrid": 3.74, "r²SCAN+rVV10": 2.59, "rev-vdW-DF2": 1.86, "r²SCAN+rVV10 with spin–orbit coupling": 2.57, "G₀W₀ from r²SCAN, on HSE06's structure": 3.68}, "valence_band_from_the_vacuum_eV": {"HSE06": -6.31, "screened hybrid": -6.79, "r²SCAN+rVV10": -6.08, "rev-vdW-DF2": -6.02, "r²SCAN+rVV10 with spin–orbit coupling": -6.06}, "static_screening_length_in_r²SCAN+rVV10_Å": 37.5, "carriers_trapped_by_the_perfect_sheet": {"about": "In the same cells and methods, the sheet with no defect was searched for a pair of holes or of electrons that traps itself, from joined atoms and broken bonds, and in HSE06 for a single carrier, from a few distortions. A positive depth means that they are lower trapped than in the band, and a negative one that the state is metastable. No barrier to trapping was calculated, and none of this was checked against a measurement.", "states": [{"carriers": "two electrons", "structure_in_HSE06": "One Ga lies 0.44 Å inwards and 0.91 Å sideways from a site of Ga, with 2 Ga at 2.42 and 2.65 Å and 2 Se at 2.49 Å. From it, that site's other neighbours are 1 Se at 3.48 Å. One Ga lies 0.45 Å inwards and 0.92 Å sideways from a site of Ga, with 2 Ga at 2.42 and 2.65 Å and 2 Se at 2.48 and 2.50 Å. From it, that site's other neighbours are 1 Se at 3.50 Å. Those two sites are 4.51 Å apart.", "transition": "(0/-2)", "below_the_conduction_band_eV": {"HSE06": -0.55, "screened hybrid": -0.11, "r²SCAN+rVV10": -0.57}}, {"carriers": "a hole", "structure_in_HSE06": "No bond is made or broken. The largest moment is 0.08 μB, on Se.", "transition": "(+1/0)", "above_the_valence_band_eV": {"HSE06": -0.27, "screened hybrid": 0.17}}, {"carriers": "two holes", "structure_in_HSE06": "Of the host's atoms, these have drawn apart: Ga–Ga from 2.46 to 4.26 Å.", "transition": "(+2/0)", "above_the_valence_band_eV": {"HSE06": -0.57, "screened hybrid": -0.21, "r²SCAN+rVV10": -0.91}}]}, "formation_energy_eV_per_formula_unit": {"HSE06": -1.42, "r²SCAN+rVV10": -1.26, "rev-vdW-DF2": -1.06}}, "formation_energy_when_neutral_eV": {"caution": "Some of these results are doubtful; see the notes after them.", "from bcc Na": {"HSE06": 0.46, "r²SCAN+rVV10": 0.33, "rev-vdW-DF2": -0.11}, "notes_on_the_results": {"caution": ["A carrier spreads over the cell, so this value depends on the cell's size. In r²SCAN+rVV10 it moves by +0.02 eV from Γ to the zone's boundary. At the charge 0, r²SCAN+rVV10 has another shape or spin than HSE06, and rev-vdW-DF2 starts from that."]}}, "energy_released_as_the_free_neutral_atom_joins_the_sheet_eV": {"HSE06": 0.59, "r²SCAN+rVV10": 0.81, "rev-vdW-DF2": 1.12}, "charge_with_the_Fermi_level_at_mid_gap": {"HSE06": "+1", "screened hybrid": "+1", "r²SCAN+rVV10": "+1", "rev-vdW-DF2": "+1"}, "charges_stable_within_the_gap": {"HSE06": [1, -1], "screened hybrid": [1, -1]}, "charge_transition_levels": [{"transition": "(+1/0)", "caution": "Some of these results are doubtful; see the notes after them.", "from_the_vacuum_eV": {"HSE06": -3.9, "screened hybrid": -3.85, "r²SCAN+rVV10": -3.92, "rev-vdW-DF2": -4.54, "r²SCAN+rVV10 with spin–orbit coupling": -3.92}, "above_the_valence_band_eV": {"HSE06": 2.42, "screened hybrid": 2.94, "r²SCAN+rVV10": 2.16, "rev-vdW-DF2": 1.48, "r²SCAN+rVV10 with spin–orbit coupling": 2.13}, "below_the_conduction_band_eV": {"HSE06": 0.43, "screened hybrid": 0.79, "r²SCAN+rVV10": 0.43, "rev-vdW-DF2": 0.38, "r²SCAN+rVV10 with spin–orbit coupling": 0.44}, "notes_on_the_results": {"caution": ["A carrier spreads over the cell, so this is a shallow, band-like level whose depth is mostly set by the cell's size, above all in the screened hybrid. In r²SCAN+rVV10 it moves by +0.02 eV from Γ to the zone's boundary. At the charge 0, r²SCAN+rVV10 has another shape or spin than HSE06, and rev-vdW-DF2 starts from that. In the screened hybrid the charge 0 is never the lowest (negative U)."]}}, {"transition": "(0/-1)", "caution": "Some of these results are doubtful; see the notes after them.", "from_the_vacuum_eV": {"HSE06": -3.89, "screened hybrid": -4.02, "r²SCAN+rVV10": -3.89, "rev-vdW-DF2": -3.72, "r²SCAN+rVV10 with spin–orbit coupling": -3.89}, "above_the_valence_band_eV": {"HSE06": 2.42, "screened hybrid": 2.78, "r²SCAN+rVV10": 2.19, "rev-vdW-DF2": 2.3, "r²SCAN+rVV10 with spin–orbit coupling": 2.17}, "below_the_conduction_band_eV": {"HSE06": 0.43, "screened hybrid": 0.96, "r²SCAN+rVV10": 0.4, "rev-vdW-DF2": -0.44, "r²SCAN+rVV10 with spin–orbit coupling": 0.4}, "notes_on_the_results": {"caution": ["A carrier spreads over the cell at one of the two charges, so this value depends on the cell's size. In r²SCAN+rVV10 it moves by +0.01 eV from Γ to the zone's boundary. At the charge 0, r²SCAN+rVV10 has another shape or spin than HSE06, and rev-vdW-DF2 starts from that. In the screened hybrid the charge 0 is never the lowest (negative U)."]}}, {"transition": "(+1/-1)", "from_the_vacuum_eV": {"HSE06": -3.89, "screened hybrid": -3.93, "r²SCAN+rVV10": -3.91, "rev-vdW-DF2": -4.13, "r²SCAN+rVV10 with spin–orbit coupling": -3.91}, "above_the_valence_band_eV": {"HSE06": 2.42, "screened hybrid": 2.86, "r²SCAN+rVV10": 2.17, "rev-vdW-DF2": 1.89, "r²SCAN+rVV10 with spin–orbit coupling": 2.15}, "below_the_conduction_band_eV": {"HSE06": 0.43, "screened hybrid": 0.88, "r²SCAN+rVV10": 0.42, "rev-vdW-DF2": -0.03, "r²SCAN+rVV10 with spin–orbit coupling": 0.42}}], "agreement_of_the_methods": "HSE06, r²SCAN+rVV10 and rev-vdW-DF2 disagree on the sign of the formation energy from the elements, and span 0.57 eV, or 124% of the largest. HSE06, screened hybrid, r²SCAN+rVV10 and rev-vdW-DF2 agree on its charge at mid-gap. From the vacuum, the 4 functionals' (+1/0) levels span 0.69 eV, or 24% of HSE06's gap. From the vacuum, the 4 functionals' (0/-1) levels span 0.30 eV, or 11% of HSE06's gap. From the vacuum, the 4 functionals' (+1/-1) levels span 0.24 eV, or 8% of HSE06's gap.", "states": [{"charge": 1, "method": "HSE06", "net_spin_μB": 0, "structure": "One Na lies 2.01 Å beyond the sheet's outer plane of atoms, in a hollow, with 3 Se at 2.98 Å.", "Bader_charges_e": ["Na +0.90"], "one_electron_levels_in_the_gap_eV": {"HSE06": [], "r²SCAN+rVV10 with spin–orbit coupling": []}, "charge_correction_eV": 0.88, "nearest_atoms": ["Na 0.00 0.00 4.34", "Se 1.87 1.08 2.30", "Se -0.01 -2.17 2.30", "Se -1.89 1.08 2.30", "Ga 1.92 -1.11 1.15", "Ga -0.01 2.22 1.15", "Ga -1.93 -1.11 1.15"], "next_states_found": [{"higher_by_eV": {"HSE06": 0.02}, "net_spin_μB": 0, "structure": "One Na lies 2.06 Å beyond the sheet's outer plane of atoms, in line with a site of Ga along the normal, with 3 Se at 3.00 Å and 1 Ga at 3.32 Å."}]}, {"charge": 0, "method": "HSE06", "net_spin_μB": 1, "structure": "One Na lies 2.00 Å beyond the sheet's outer plane of atoms, in a hollow, with 3 Se at 2.96 Å.", "largest_moments_μB": ["Na 0.07"], "Bader_charges_e": ["Na +0.85"], "electrons_spread_over_the_cell": 1, "one_electron_levels_in_the_gap_eV": {"HSE06": [], "r²SCAN+rVV10 with spin–orbit coupling": ["1.71: filled", "2.34: empty"]}, "nearest_atoms": ["Na 0.00 0.00 4.35", "Se -1.88 1.08 2.33", "Se 1.88 1.08 2.33", "Se 0.00 -2.18 2.33", "Ga 0.00 2.21 1.17", "Ga 1.91 -1.11 1.17", "Ga -1.91 -1.11 1.17"], "next_states_found": [{"higher_by_eV": {"HSE06": 0.01}, "net_spin_μB": 1, "structure": "One Na lies 1.88 Å beyond the sheet's outer plane of atoms, in a hollow, with 3 Se at 2.83 and 2.95 (×2) Å. Of the host's atoms, these have drawn apart: Ga–Se from 2.47 to 3.21 Å."}]}, {"charge": -1, "method": "HSE06", "net_spin_μB": 0, "structure": "One Ga lies 1.11 Å sideways from a site of Ga, with 2 Se at 2.45 and 2.54 Å and 2 Ga at 2.49 and 2.52 Å. From it, that site's other neighbours are 1 Se at 3.45 Å. One Na lies 1.93 Å beyond the sheet's outer plane of atoms, in a hollow, with 3 Se at 2.78, 2.80 and 2.94 Å. Of the host's atoms, these have drawn apart: Ga–Se from 2.47 to 3.43 Å. The sheet bends by 0.2 Å across the cell.", "Bader_charges_e": ["Ga +0.58", "Na +0.86"], "one_electron_levels_in_the_gap_eV": {"HSE06": ["0.06: filled, 64% on Se, 36% on Ga", "0.15: filled, 64% on Se, 36% on Ga", "1.21: filled, 56% on Ga, 42% on Se"], "r²SCAN+rVV10 with spin–orbit coupling": ["0.04 (×2): filled", "0.08 (×2): filled", "0.15 (×2): filled", "1.17 (×2): filled"]}, "charge_correction_eV": 0.61, "nearest_atoms": ["Ga -0.97 0.88 1.34", "Na 0.84 -1.69 4.43", "Ga -0.01 0.73 -0.95", "Se -1.45 -0.68 3.17", "Se -0.04 2.97 2.44", "Ga -3.47 1.10 1.04", "Se 2.09 -0.31 2.38", "Se 0.23 -3.69 2.36", "Ga -1.70 -2.38 1.50", "Ga -1.84 4.16 1.28", "Ga 2.12 -2.44 1.28", "Ga 1.92 3.97 1.31", "Se -3.77 3.15 2.40"], "next_states_found": [{"higher_by_eV": {"HSE06": 0.13}, "net_spin_μB": 0, "structure": "One Ga lies 0.51 Å inwards and 1.23 Å sideways from a site of Ga, with 3 Ga at 2.45 and 2.88 (×2) Å and 2 Se at 2.59 Å. From it, that site's other neighbours are 1 Se at 3.81 Å. One Na lies 1.84 Å beyond the sheet's outer plane of atoms, in a hollow, with 3 Se at 2.79 and 2.91 (×2) Å."}]}], "lowest_neutral_shapes_of_the_search": [{"method": "r²SCAN+rVV10, roughly, in the small cell", "above_the_lowest_eV": 0.0, "net_spin_μB": 1, "structure": "One Na lies 1.82 Å beyond the sheet's outer plane of atoms, in a hollow, with 3 Se at 2.83 and 2.91 (×2) Å. Of the host's atoms, these have drawn apart: Ga–Se from 2.46 to 3.16 Å."}, {"method": "r²SCAN+rVV10, roughly, in the small cell", "above_the_lowest_eV": 0.05, "net_spin_μB": 1, "structure": "One Na lies 1.97 Å beyond the sheet's outer plane of atoms, in a hollow, with 3 Se at 2.88 and 2.90 (×2) Å."}, {"method": "r²SCAN+rVV10, roughly, in the small cell", "above_the_lowest_eV": 0.09, "net_spin_μB": 1, "structure": "One Na lies 1.91 Å beyond the sheet's outer plane of atoms, in line with a site of Ga along the normal, with 3 Se at 2.86, 2.92 and 2.98 Å and 1 Ga at 3.19 Å."}, {"method": "r²SCAN+rVV10, roughly, in the small cell", "above_the_lowest_eV": 0.25, "net_spin_μB": 1, "structure": "One Na lies 2.15 Å beyond the sheet's outer plane of atoms, in line with a site of Ga along the normal, with 3 Se at 3.04 Å and 1 Ga at 3.36 Å."}], "run_times": ["r²SCAN+rVV10 single point in our DFT code (48 atoms): 17 s on 4 vCPUs (AMD EPYC).", "r²SCAN+rVV10 rough relaxations of the search, up to eight in turn, in our DFT code, 18 runs (49 atoms): 99 to 6,980 s each on 4 vCPUs (AMD EPYC, AMD EPYC 9755).", "relaxations with a learned potential, and not DFT (49 atoms): 6 s on one shared H100.", "r²SCAN+rVV10 single point in our DFT code, 5 runs (144 to 145 atoms): 64 to 337 s each on 16 vCPUs (AMD EPYC, AMD EPYC 9755).", "r²SCAN+rVV10 relaxation in our DFT code, 15 runs (145 atoms): 170 to 2,666 s each on 16 vCPUs (AMD EPYC 9755, AMD EPYC 9845).", "HSE06 single point in our DFT code (144 atoms): 14 s on one H200.", "HSE06 relaxation in our DFT code, 9 runs (145 atoms): 16 to 37 s each on one H100.", "HSE06 search for a lower electronic state in our DFT code, 5 runs (145 atoms): 46 to 95 s each on one H100.", "r²SCAN+rVV10 search for a lower electronic state in our DFT code, 5 runs (145 atoms): 421 to 705 s each on 16 vCPUs (AMD EPYC 9755, Intel Xeon 6975P-C).", "screened hybrid single point in our DFT code (144 atoms): 48 s on one H200.", "screened hybrid single point with a search for a lower electronic state in our DFT code, 3 runs (145 atoms): 67 to 229 s each on one H100.", "rev-vdW-DF2 single point in our DFT code (144 atoms): 47 s on 16 vCPUs (AMD EPYC).", "rev-vdW-DF2 relaxation with a search for a lower electronic state in our DFT code, 3 runs (145 atoms): 166 to 832 s each on 16 vCPUs (AMD EPYC 9755).", "r²SCAN+rVV10 spin–orbit single point in our DFT code (144 atoms): 16 s on one H200.", "r²SCAN+rVV10 spin–orbit single point with a search for a lower electronic state in our DFT code, 3 runs (145 atoms): 17 to 65 s each on one H100."]}